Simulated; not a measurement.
{"formula": "Rb2SrCdBr6", "space_group": "P2_1/c", "property": "band gap", "method": {"name": "HSE06, without phonons or spin–orbit coupling, but for the values that name the coupling", "program": "dft"}, "notes": ["The change that spin–orbit coupling makes to the gap is from HSE06 made self-consistent with it.", "Coordinates of k are in the reciprocal axes of the conventional cell."], "structure": {"cell": {"a": 7.641, "b": 8.093, "c": 13.461, "beta": 124.08}, "sites": [["Rb", "4e", 0.2794, 0.0776, 0.7524], ["Sr", "2a", 0, 0, 0], ["Cd", "2d", 0.5, 0, 0.5], ["Br", "4e", 0.1701, 0.0151, 0.2615], ["Br", "4e", 0.2453, 0.685, 0.0449], ["Br", "4e", 0.3662, 0.2062, 0.046]], "relaxed_in": "r²SCAN+rVV10", "starting_structure": "a calculated one from the Alexandria database"}, "values": {"band_gap_eV": 4.68, "gap_type": "indirect", "valence_top_at": "zone-boundary point k = (0, 0.5, 0.5)", "conduction_bottom_at": "Γ", "least_direct_gap_eV": 4.78, "least_direct_gap_at": "Γ", "band_gap_with_spin_orbit_eV": 4.54, "least_direct_gap_with_spin_orbit_eV": 4.61}, "ground_state": {"method": "r²SCAN+rVV10", "program": "dft", "energy_above_hull_meV_per_atom": 33, "band_gap_eV": 4.06, "magnetic_order": "none"}, "notes_on_the_results": {"on_the_method": {"known_error": "In our tests on ten ionic halides to which it gave 4 to 6 eV, HSE06 was 1.1 to 2.6 eV narrower than the measured band gap."}}, "run_times": {"this_property": ["HSE06 single point with band energies (20 atoms, 8 k-points, bands at 6 k-points): 47 s on 16 vCPUs (Intel Xeon).", "r²SCAN+SOC single point with band energies (20 atoms, 12 k-points, with a search for the band edges over many further k-points): 32 s on 16 vCPUs (Intel Xeon).", "HSE06+SOC single point with band energies (20 atoms, 8 k-points, bands at 1 k-point): 1.9 min on 32 vCPUs (Intel Xeon).", "r²SCAN single point (20 atoms, 18 k-points): 23 s on 4 vCPUs (Intel Xeon).", "r²SCAN single point (20 atoms, 60 k-points): 16 s on 16 vCPUs (Intel Xeon).", "r²SCAN single point with band energies, 2 runs (20 atoms, 18 k-points): 16 s (bands at 47 k-points) and 29 s (bands at 39 k-points) on 16 vCPUs (Intel Xeon).", "Together these used 99 vCPU-minutes."]}}